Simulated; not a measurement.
{"formula": "V2CrPd", "space_group": "P4/mmm", "property": "electric field gradients and quadrupole couplings", "method": {"name": "r²SCAN", "program": "our DFT code", "known_error": "In our tests on 74 crystals, none a known magnet or with a U, 83 quadrupole couplings lay typically 10% from the measured ones, but small ones can be far off, and in four salts with nearly degenerate d orbitals Fe's Mössbauer splittings were mostly 1.6 to 3 times too large."}, "notes": ["The gradients are for atoms at rest. Vzz is the tensor's principal value of largest size. A coupling is the size of eQVzz/h, for the isotope's tabulated quadrupole moment Q (Stone, IAEA, INDC(NDS)-0833, 2021).", "The gradient at Pd is what is left of large parts that cancel. In our repeats of gradients over 0.3 × 10²¹ V/m² that passed our other checks, our DFT code's and VASP's sizes differed by over a quarter at 3 of 36 sites of Pd and 12 of 55 of Pt.", "The gradients are those of the magnetic state, whose order, uneven filling of the orbitals or slight distortion can give a site a gradient or an asymmetry that the structure's symmetry forbids. Where it makes a site's atoms differ, the largest is given. An NQR line leaves out the hyperfine field of that order, which would split it.", "The remaining notes are on the crystal's structure and ground state.", "r²SCAN puts the magnetic metals Cr, Fe and Co too low in energy beside many of their compounds, so one that has been made can seem unstable, most of all where that element is among its competing phases.", "r²SCAN can give a metal moments that are too large, or that the real one lacks, and can choose the wrong order.", "r²SCAN's large moments on V made several metals' volumes over 5% too large in our tests."], "caution": "Some of these results are doubtful; see the notes after them.", "values": {"sites": {"V": {"Vzz_1e21_V_per_m2": 1.33, "asymmetry": 0.0, "Vzz_axis": "along c (towards a neighbouring V)", "isotope": "51V", "quadrupole_coupling_size_MHz": 1.68, "highest_NQR_line_MHz": 0.359}, "Cr": {"Vzz_1e21_V_per_m2": 2.26, "asymmetry": 0.0, "isotope": "53Cr", "quadrupole_coupling_size_MHz": 8.19, "highest_NQR_line_MHz": 4.09}, "Pd": {"Vzz_1e21_V_per_m2": -2.99, "asymmetry": 0.0, "isotope": "105Pd", "quadrupole_coupling_size_MHz": 47.8, "highest_NQR_line_MHz": 14.3}}}, "structure": {"cell": {"a": 3.009, "c": 6.059}, "sites": [["V", "2g", 0, 0, 0.229], ["Cr", "1c", 0.5, 0.5, 0], ["Pd", "1d", 0.5, 0.5, 0.5]], "relaxed_in": "r²SCAN", "starting_structure": "a calculated one from the Alexandria database"}, "ground_state": {"method": "r²SCAN", "program": "our DFT code", "energy_above_hull_meV_per_atom": 76, "magnetic_order": "ferrimagnetic"}, "notes_on_the_results": {"notes": ["By Löwdin's projections, V's d orbitals hold 3.86 electrons, and dxy + dx²−y² − (dxz + dyz)/2 − dz² is +0.08, with z along the axis of Vzz. These counts move charge from anions to cations, so they compare only between sites with like neighbours, and to about 0.03 electron. A positive imbalance makes Vzz more positive, but uneven p orbitals, which aren't counted, often outweigh it.", "At Cr and Pd, a coarser mesh of k-points may change the gradient by up to a quarter, or by 0.04 × 10²¹ V/m² where it is small."]}, "run_times": {"this_property": ["Our DFT code, r²SCAN single point with electric field gradients, 2 runs (4 atoms, spin-polarised): 38 s (7,056 k-points) and 92 s (17,576 k-points) on 16 vCPUs.", "Our DFT code, r²SCAN single point (4 atoms, 3,888 k-points, spin-polarised): 98 s on 4 vCPUs (AMD EPYC).", "Together these used 41 vCPU-minutes."]}}